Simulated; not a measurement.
{"material": "amorphous SiO₂/largely crystalline HfO₂ with an oxide layer of 75% Mg and 25% Y", "family": "dipole layers between amorphous silica and largely crystalline hafnia", "design": {"dopant": "Mg", "codopant": "Y", "share": 25}, "added_cations_1e14_per_cm2": {"Mg": 5.44, "Y": 1.81}, "method": "Learned potentials made this structure. NEP89 quenched the two films, and PET-MAD relaxed them, and then, with every mass set to 25 u, melted the middle of the stack at 5000 K, held it at 3200 K for 4.5 ps, cooled it to 1400 K in 9 ps and then to 100 K, and relaxed it. r²SCAN at 500 eV (PAW, Γ point, dipole correction) then relaxed it for up to 12 steps, towards 0.12 eV/Å. Atoms tagged 0 stayed where the potentials put them, and those tagged 2 moved as one body. The undoped stacks' and crystalline oxides' values were calculated beforehand in the DFT code, with the same PAW files. A threshold shift is the vacuum step of a blank, which is the same stack with a layer of HfO₂, less this stack's.", "check_against_measurements": "This method missed its check: for six elements, differences between mean shifts were 0.32 V off, where 0.25 was allowed and predicting no change gives 0.44. That supports a large change's direction, and not its size. The other quantities are unchecked. Measured with Y alone, in other stacks: −0.14 V for 0.1 nm of its oxide, and −0.22 V for 0.7 nm (Zheng et al., IEEE Transactions on Electron Devices, 2022).", "limits": "There is no silicon channel, gate metal or fixed charge, and the layer was put at the interface by hand. The potentials have no explicit long-range electrostatics. PET-MAD's energies favour large dipoles more than r²SCAN's do, so it probably exaggerates differences between layers. The slab's free faces can set its gap. The melt's height is fixed by an assumed volume for each oxide, which the added thickness mostly repeats.", "note": "This is one small glass. Its step scatters from glass to glass by 0.6 to 1.2 V, depending on the layer, so only the mean of many is a prediction. A state's shares are as the DFT code divides it among the atoms, and another division would give other shares.", "zero_of_the_shifts": "The blank only adds HfO₂ to HfO₂, which should shift nothing, yet its vacuum step lies 0.26 ± 0.05 V from that of the stack with no layer, for an unknown cause. So the zero of these shifts is unsure by about that much, and those from the blank were mostly more negative than the measured ones.", "threshold_shift_of_all_cells_V": {"mean": -0.3, "standard_error": 0.068, "cells": 128, "mean_from_the_stack_with_no_layer": -0.035}, "r2SCAN": {"vacuum_step_hafnia_less_silica_eV": -0.148, "slab_gap_eV": 3.886, "highest_filled_state_shares": {"O": 0.95, "Si": 0.0, "Hf": 0.04, "Mg": 0.01, "Y": 0.0}, "lowest_empty_state_shares": {"O": 0.67, "Si": 0.16, "Hf": 0.05, "Mg": 0.07, "Y": 0.05}, "threshold_shift_V": -2.237, "largest_force_left_eV_per_angstrom": 0.077, "dopants": {"Mg": {"effective_coordination_number": 4.29, "oxygen_bond_angstrom": 2.016, "share_of_its_oxygens_on_Si": 0.48, "share_of_its_oxygens_on_Hf": 0.65}, "Y": {"effective_coordination_number": 5.06, "oxygen_bond_angstrom": 2.23, "share_of_its_oxygens_on_Si": 0.64, "share_of_its_oxygens_on_Hf": 0.45}}, "Si_O_Si_bridges": 41, "oxygens_on_one_Si": 14, "O_O_bonds": 0}, "structure_from_the_learned_potentials": {"cell_angstrom": [10.5, 10.5, 28.0], "elements": "O Si Si Si O O O Si O O O Si Si O Si O Si Si Si O Si O O Si O O O Si Si O O O O O Si O O Si O O Si O O O O Si O O Si O O O O Si O Si O O O Si Si O O Si O O O O O O O O Hf O O Hf O O O O Hf O O Hf Hf O Hf O O O Hf O Hf O O O O O Hf O Hf O O O Hf O O Hf O O Hf Hf O O Hf O O O O Hf Hf O O O O Hf O Hf O O Hf O O O Hf O O O Hf O Hf O O Hf O Mg O Mg Y O O Mg Y Mg O O O Mg O Mg O", "tags": "11100011111001000110111001011001110001011000001100101011000001110010000121212211121221122211111221212111221211112122221122111122221211222222112111111111111111111", "positions_angstrom": [[3.45, 2.878, 12.018], [3.303, 4.242, 11.183], [6.45, 7.329, 9.066], [1.159, 3.825, 5.852], [6.919, 7.622, 5.868], [6.469, 1.469, 6.089], [10.174, 4.079, 9.733], [0.282, 4.705, 11.078], [10.082, 9.27, 12.429], [7.535, 10.18, 11.126], [1.943, 5.319, 13.908], [8.874, 3.632, 6.177], [10.361, 4.846, 8.352], [5.441, 8.369, 9.811], [3.841, 4.795, 5.656], [1.033, 4.197, 7.438], [7.846, 0.888, 6.766], [7.31, 0.751, 9.939], [4.675, 9.808, 9.823], [4.77, 3.497, 5.257], [8.139, 6.029, 11.471], [9.941, 0.646, 10.28], [8.035, 7.186, 12.548], [8.081, 8.376, 6.751], [1.217, 0.791, 8.088], [7.76, 4.501, 11.883], [1.856, 8.238, 7.269], [7.505, 4.698, 15.988], [0.555, 10.434, 9.279], [8.982, 2.022, 6.471], [10.392, 9.069, 8.721], [4.049, 7.368, 13.888], [3.926, 5.379, 12.233], [2.03, 7.514, 12.431], [2.26, 1.358, 6.986], [3.602, 4.779, 7.255], [3.718, 9.927, 8.479], [7.537, 2.882, 12.017], [2.317, 4.683, 5.063], [8.662, 2.209, 13.037], [10.269, 2.48, 13.235], [7.567, 8.204, 8.311], [1.594, 2.268, 5.837], [10.159, 4.002, 5.226], [4.715, 6.122, 5.334], [6.066, 3.047, 6.14], [9.872, 6.049, 11.373], [5.614, 0.695, 9.768], [0.318, 7.854, 7.745], [0.245, 6.421, 8.518], [1.477, 10.063, 10.624], [8.157, 9.908, 6.21], [0.575, 1.147, 12.715], [4.162, 3.597, 8.197], [1.857, 4.903, 10.833], [2.918, 6.393, 13.19], [7.372, 3.883, 5.615], [3.384, 2.216, 7.798], [7.768, 0.681, 8.352], [3.17, 9.232, 7.103], [5.41, 7.195, 6.344], [4.083, 4.009, 9.764], [7.254, 6.368, 10.122], [0.223, 10.5, 11.623], [5.585, 6.609, 7.859], [2.811, 0.039, 6.209], [4.09, 10.052, 11.316], [9.612, 7.793, 6.624], [8.996, 4.578, 7.5], [4.389, 8.449, 6.412], [5.712, 3.369, 7.712], [9.067, 4.651, 15.596], [4.163, 0.066, 22.508], [6.958, 3.456, 16.894], [5.636, 0.067, 21.123], [1.971, 0.103, 18.518], [2.871, 8.824, 22.88], [8.156, 7.066, 20.929], [5.067, 8.22, 16.642], [1.324, 5.296, 19.327], [8.743, 0.311, 18.806], [8.159, 3.566, 20.93], [4.058, 0.234, 18.06], [4.164, 3.567, 22.511], [6.748, 5.32, 21.415], [3.086, 10.319, 14.278], [5.536, 6.829, 15.292], [5.631, 7.068, 21.121], [0.064, 1.816, 22.931], [0.064, 8.818, 22.934], [3.188, 4.27, 16.846], [3.798, 5.75, 18.306], [6.972, 9.325, 16.456], [4.354, 3.125, 18.034], [5.516, 0.265, 15.95], [2.91, 0.068, 20.922], [5.311, 8.816, 22.936], [1.795, 8.742, 19.354], [9.416, 3.566, 22.511], [9.216, 4.848, 18.563], [1.497, 5.321, 21.409], [2.031, 0.552, 16.573], [1.47, 1.875, 19.3], [0.479, 2.842, 14.608], [1.501, 1.819, 21.408], [0.38, 7.07, 21.118], [1.772, 5.922, 16.687], [6.751, 1.817, 21.416], [3.502, 2.824, 15.357], [9.33, 2.17, 18.825], [0.01, 8.488, 16.398], [2.199, 6.906, 18.434], [5.636, 3.568, 21.124], [4.235, 5.306, 15.509], [1.5, 8.819, 21.406], [0.385, 0.069, 21.117], [0.062, 5.318, 22.934], [5.309, 5.318, 22.937], [8.831, 9.305, 15.523], [0.311, 3.582, 18.757], [9.413, 7.068, 22.511], [8.162, 0.061, 20.93], [0.05, 3.726, 12.277], [2.108, 8.508, 16.865], [7.595, 8.659, 18.403], [5.583, 1.581, 17.61], [2.908, 3.569, 20.927], [9.418, 0.065, 22.51], [8.122, 5.32, 22.884], [8.124, 1.819, 22.886], [3.653, 9.792, 16.125], [2.868, 5.323, 22.88], [6.083, 2.484, 12.617], [6.641, 1.834, 19.311], [6.749, 8.818, 21.414], [2.904, 7.077, 20.925], [0.383, 3.57, 21.118], [2.872, 1.82, 22.879], [4.16, 7.069, 22.509], [5.312, 1.817, 22.937], [8.183, 6.607, 18.588], [7.518, 0.581, 17.3], [8.122, 8.817, 22.887], [0.503, 5.067, 15.395], [7.212, 6.217, 16.737], [2.048, 1.563, 14.936], [7.607, 2.258, 10.517], [4.723, 1.452, 11.552], [4.741, 3.768, 13.949], [1.184, 3.605, 16.972], [9.961, 7.277, 17.769], [4.79, 4.454, 19.371], [7.93, 9.234, 13.095], [0.098, 7.411, 12.885], [6.692, 5.266, 19.338], [6.56, 8.435, 14.567], [6.582, 4.974, 14.646], [3.26, 9.081, 12.812], [10.38, 10.094, 17.973], [7.772, 3.498, 18.852], [0.049, 7.074, 14.858]]}, "structure_after_r2SCAN": {"cell_angstrom": [10.5, 10.5, 28.0], "elements": "O Si Si Si O O O Si O O O Si Si O Si O Si Si Si O Si O O Si O O O Si Si O O O O O Si O O Si O O Si O O O O Si O O Si O O O O Si O Si O O O Si Si O O Si O O O O O O O O Hf O O Hf O O O O Hf O O Hf Hf O Hf O O O Hf O Hf O O O O O Hf O Hf O O O Hf O O Hf O O Hf Hf O O Hf O O O O Hf Hf O O O O Hf O Hf O O Hf O O O Hf O O O Hf O Hf O O Hf O Mg O Mg Y O O Mg Y Mg O O O Mg O Mg O", "tags": "11100011111001000110111001011001110001011000001100101011000001110010000121212211121221122211111221212111221211112122221122111122221211222222112111111111111111111", "positions_angstrom": [[3.258, 2.901, 11.978], [3.164, 4.252, 11.121], [6.426, 7.354, 9.052], [1.159, 3.825, 5.852], [6.919, 7.622, 5.868], [6.469, 1.469, 6.089], [10.102, 4.017, 9.674], [0.157, 4.705, 11.008], [9.933, 9.386, 12.365], [7.455, 10.282, 11.079], [1.56, 5.44, 13.654], [8.874, 3.632, 6.177], [10.361, 4.846, 8.352], [5.443, 8.411, 9.788], [3.841, 4.795, 5.656], [1.033, 4.197, 7.438], [7.846, 0.888, 6.766], [7.238, 0.837, 9.896], [4.681, 9.843, 9.797], [4.77, 3.497, 5.257], [8.044, 6.047, 11.429], [9.881, 0.713, 10.196], [8.041, 7.236, 12.474], [8.081, 8.376, 6.751], [1.217, 0.791, 8.088], [7.626, 4.547, 11.857], [1.856, 8.238, 7.269], [7.161, 4.939, 15.675], [0.525, 10.455, 9.277], [8.982, 2.022, 6.471], [10.392, 9.069, 8.721], [3.653, 7.524, 13.691], [3.713, 5.428, 12.156], [1.757, 7.533, 12.108], [2.26, 1.358, 6.986], [3.602, 4.779, 7.255], [3.718, 9.927, 8.479], [7.364, 2.943, 11.934], [2.317, 4.683, 5.063], [8.432, 2.239, 12.979], [10.01, 2.567, 13.186], [7.567, 8.204, 8.311], [1.594, 2.268, 5.837], [10.159, 4.002, 5.226], [4.715, 6.122, 5.334], [6.066, 3.047, 6.14], [9.746, 6.052, 11.211], [5.555, 0.757, 9.704], [0.318, 7.854, 7.745], [0.245, 6.421, 8.518], [1.403, 10.148, 10.675], [8.157, 9.908, 6.21], [0.384, 1.269, 12.681], [4.162, 3.597, 8.197], [1.726, 4.868, 10.708], [2.614, 6.47, 12.979], [7.372, 3.883, 5.615], [3.384, 2.216, 7.798], [7.768, 0.681, 8.352], [3.17, 9.232, 7.103], [5.41, 7.195, 6.344], [4.035, 4.009, 9.755], [7.15, 6.362, 10.099], [0.082, 10.611, 11.592], [5.585, 6.609, 7.859], [2.811, 0.039, 6.209], [4.041, 10.074, 11.25], [9.612, 7.793, 6.624], [8.996, 4.578, 7.5], [4.389, 8.449, 6.412], [5.712, 3.369, 7.712], [8.712, 4.84, 15.281], [3.746, 0.302, 22.171], [6.53, 3.678, 16.502], [5.218, 0.303, 20.786], [1.55, 0.337, 18.206], [2.453, 9.059, 22.543], [7.738, 7.301, 20.592], [4.69, 8.41, 16.382], [0.904, 5.539, 19.004], [8.3, 0.563, 18.481], [7.741, 3.802, 20.593], [3.628, 0.472, 17.708], [3.746, 3.802, 22.174], [6.33, 5.555, 21.077], [2.756, 10.459, 13.962], [5.145, 6.995, 15.054], [5.213, 7.303, 20.784], [-0.353, 2.052, 22.594], [-0.354, 9.053, 22.596], [2.83, 4.456, 16.616], [3.426, 5.957, 18.027], [6.561, 9.522, 16.17], [3.99, 3.338, 17.82], [5.114, 0.433, 15.618], [2.492, 0.303, 20.585], [4.894, 9.051, 22.599], [1.376, 8.983, 19.022], [8.998, 3.802, 22.174], [8.803, 5.076, 18.205], [1.079, 5.557, 21.072], [1.582, 0.663, 16.227], [1.052, 2.104, 18.969], [0.2, 2.994, 14.532], [1.083, 2.054, 21.07], [-0.038, 7.306, 20.781], [1.464, 6.13, 16.397], [6.333, 2.052, 21.079], [3.285, 2.881, 15.246], [8.911, 2.404, 18.49], [-0.352, 8.741, 16.15], [1.827, 7.13, 18.142], [5.218, 3.803, 20.787], [3.88, 5.424, 15.228], [1.082, 9.055, 21.069], [-0.033, 0.304, 20.78], [-0.356, 5.554, 22.596], [4.891, 5.554, 22.6], [8.439, 9.49, 15.234], [-0.108, 3.814, 18.471], [8.996, 7.303, 22.173], [7.744, 0.296, 20.593], [-0.184, 3.768, 12.194], [1.737, 8.664, 16.561], [7.192, 8.89, 18.092], [5.161, 1.805, 17.251], [2.49, 3.805, 20.59], [9.0, 0.3, 22.173], [7.704, 5.555, 22.547], [7.707, 2.055, 22.548], [3.258, 9.953, 15.829], [2.45, 5.559, 22.543], [5.898, 2.556, 12.487], [6.245, 2.041, 18.956], [6.331, 9.053, 21.077], [2.486, 7.312, 20.587], [-0.035, 3.805, 20.781], [2.454, 2.056, 22.542], [3.743, 7.304, 22.172], [4.894, 2.052, 22.599], [7.8, 6.837, 18.304], [7.107, 0.802, 16.947], [7.704, 9.052, 22.55], [0.156, 5.28, 15.173], [6.855, 6.424, 16.452], [1.782, 1.722, 14.642], [7.517, 2.354, 10.428], [4.541, 1.462, 11.551], [4.564, 3.824, 13.862], [0.838, 3.844, 16.743], [9.596, 7.51, 17.495], [4.401, 4.687, 19.097], [7.755, 9.289, 13.02], [-0.16, 7.487, 12.678], [6.294, 5.49, 19.004], [6.182, 8.559, 14.285], [6.257, 5.25, 14.33], [2.901, 9.155, 12.541], [9.949, 10.326, 17.667], [7.355, 3.724, 18.51], [-0.266, 7.276, 14.646]]}, "run_times": ["melt and quench of 2 cells with the learned potential PET-MAD, 64 runs (161 atoms): 2,203 to 5,291 s each on 4 vCPUs (AMD EPYC, Intel Xeon).", "r²SCAN relaxation, 128 runs (161 atoms): 107 to 1,640 s each on 16 vCPUs (AMD EPYC, Intel Xeon).", "HSE06 single point, 4 runs (161 atoms): 355 to 599 s each on 16 vCPUs (AMD EPYC)."]}